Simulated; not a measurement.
{"formula": "Nd2MgTiO6", "space_group": "P2_1/c", "property": "dielectric response", "method": {"name": "r²SCAN perturbation theory, at 0 K", "program": "our DFT code", "known_error": "In our tests against measurements, in r²SCAN, electronic permittivities under 5, in transition metals' compounds, were typically 10% off (4 crystals), and static ones from 20 to 40 were 16% off (20, mostly measured at room temperature); in oxides with 4f in the core, three electronic ones were within 7% and four static ones under 30 were 1 to 22% off."}, "notes": ["The indices and the reflectance, at normal incidence, hold well below the gap and above the vibrations, and the polarisability is by Clausius and Mossotti's relation. A single permittivity is a mean over directions, and the single index and the reflectance follow from the mean electronic permittivity. The principal indices are listed lowest first, and the birefringence is their spread.", "Tensors have x along a and y in the plane of a and b, and a Born tensor is that of the atom at its site's listed position, with a row for each direction of the field. An element's sites are numbered in the structure's order.", "The listed frequencies are harmonic, at Γ and transverse, with each degenerate set given once. Stability away from Γ wasn't calculated.", "The remaining notes are on the crystal's structure and ground state.", "Nd is calculated as trivalent, with its 4f electrons held in the core, so their moment and levels are left out. Its PAW file is pslibrary's, regenerated with an added f projector that was set by agreement with VASP.", "The gap in r²SCAN is usually too narrow, but the 4f levels that are left out, above all Pr's and Tb's, can really lie inside a wide gap, and make the real one narrower still."], "values": {"static_permittivity": 24.0, "electronic_permittivity": 4.67, "ionic_permittivity": 19.3, "refractive_index": 2.16, "principal_refractive_indices": [2.137, 2.164, 2.182], "birefringence": 0.046, "reflectance_below_the_gap": 0.135, "electronic_polarisability_Å3_per_formula_unit": 15.7, "static_permittivity_tensor": [[25.2, 0, 0.7], [0, 23.5, 0], [0.7, 0, 23.4]], "electronic_permittivity_tensor": [[4.74, 0, 0.06], [0, 4.68, 0], [0.06, 0, 4.58]], "born_charges_e": [{"site": "Nd", "mean": 4.04, "tensor": [[4.24, 0.28, 0.2], [0.1, 4.06, 0.07], [-0.12, 0.28, 3.84]]}, {"site": "Mg", "mean": 2.42, "tensor": [[2.39, 0.15, -0.19], [-0.04, 2.46, 0.06], [0.11, 0.07, 2.41]]}, {"site": "Ti", "mean": 5.09, "tensor": [[5.12, -0.02, -0.2], [0.47, 5.03, -0.23], [0.5, 0.01, 5.11]]}, {"site": "O1", "mean": -2.58, "tensor": [[-3.01, 0.34, -0.17], [0.32, -2.45, 0.19], [-0.28, 0.08, -2.28]]}, {"site": "O2", "mean": -2.61, "tensor": [[-2.39, -0.35, -0.33], [-0.41, -3.16, -0.43], [-0.36, -0.42, -2.26]]}, {"site": "O3", "mean": -2.61, "tensor": [[-2.58, 0.29, 0.49], [0.26, -2.19, 0.2], [0.46, 0.21, -3.06]]}], "infrared_active_frequencies_cm-1": [92, 103, 107, 180, 186, 195, 202, 209, 234, 278, 291, 297, 309, 311, 339, 346, 350, 358, 362, 366, 393, 396, 401, 414, 454, 480, 494, 514, 530, 538, 543, 559, 597], "permittivity_that_each_adds": [0.07, 0.01, 0.17, 3.19, 3.62, 0.49, 2.37, 0.0, 0.08, 0.88, 0.75, 0.15, 1.27, 0.47, 1.08, 0.04, 0.7, 0.94, 1.39, 0.05, 0.27, 0.01, 0.7, 0.02, 0.09, 0.01, 0.01, 0.0, 0.12, 0.02, 0.21, 0.13, 0.0], "other_optical_frequencies_cm-1": [107, 114, 138, 141, 154, 168, 210, 231, 250, 298, 334, 335, 377, 396, 456, 463, 466, 476, 482, 493, 528, 622, 693, 706], "highest_polar_longitudinal_frequency_cm-1": 685}, "measured": ["Measured: static permittivity 26 (ceramic, microwave frequency).", "Measured: static permittivity 25 (polycrystal, microwave parallel-plate resonator)."], "structure": {"cell": {"a": 5.462, "b": 5.613, "c": 9.507, "beta": 125.05}, "sites": [["Nd", "4e", 0.2374, 0.051, 0.7493], ["Mg", "2a", 0, 0, 0], ["Ti", "2d", 0.5, 0, 0.5], ["O", "4e", 0.1683, 0.1997, 0.4545], ["O", "4e", 0.2527, 0.7137, 0.4516], ["O", "4e", 0.345, 0.0254, 0.2567]], "relaxed_in": "r²SCAN", "starting_structure": "a calculated one from the Open Quantum Materials Database"}, "ground_state": {"method": "r²SCAN", "program": "our DFT code", "energy_above_hull_meV_per_atom": 0, "magnetic_order_without_4f_moments": "none"}, "notes_on_the_results": {"notes": ["Of the 19.3 that the ions add to the mean permittivity, 3.62 comes from the vibration at 186 cm⁻¹ (kinetic energy 51% O, 32% Nd and 11% Ti), 3.19 from that at 180 cm⁻¹ (55% O, 29% Nd and 12% Ti) and 2.37 from that at 202 cm⁻¹ (52% O and 30% Nd). The lowest vibration that adds 0.1 or more is at 107 cm⁻¹ (85% Nd and 12% Ti), and adds 0.17. The polar vibrations' mean frequency, weighted by what each adds and taken over inverse squares, is 227 cm⁻¹.", "The lowest optical vibration's kinetic energy is 88% Nd, and the highest one's 100% O.", "The structure's symmetry forbids piezoelectricity."]}, "run_times": {"this_property": ["Our DFT code, r²SCAN DFPT Γ-point phonons, permittivity and Born charges with their ground state (20 atoms, 36 k-points, 144-point k-mesh for the field's response in a reduced basis): 11 min on 16 vCPUs (Intel Xeon)."]}}